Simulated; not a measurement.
{"formula": "La2Pt4Ga3P", "space_group": "P-4m2", "property": "electric field gradients and quadrupole couplings", "method": {"name": "r²SCAN", "program": "dft", "known_error": "In our tests on 74 crystals, 83 quadrupole couplings of various elements lay typically 10% from the measured ones, and within 25% four times in five, though small ones can be far off."}, "notes": ["The gradients are for atoms at rest. Vzz is the tensor's principal value of largest size. A coupling is the size of eQVzz/h, for the isotope's tabulated quadrupole moment Q (Stone, IAEA, INDC(NDS)-0833, 2021). A site's number counts its element's sites in the structure's order.", "Spin–orbit coupling is left out, which can move the gradients at and beside Pt. In our tests it moved some heavy elements' by next to nothing, and Bi's in Bi₂Se₃ by over half."], "caution": "Some of these results are doubtful; see the notes after them.", "values": {"sites": {"La": {"Vzz_1e21_V_per_m2": -3.87, "asymmetry": 0.39, "isotope": "139La", "quadrupole_coupling_size_MHz": 19.3, "highest_NQR_line_MHz": 4.06}, "Pt1": {"Vzz_1e21_V_per_m2": null}, "Pt2": {"Vzz_1e21_V_per_m2": null}, "Pt3": {"Vzz_1e21_V_per_m2": null}, "Ga1": {"Vzz_1e21_V_per_m2": -6.86, "asymmetry": 0.0, "Vzz_axis": "along c", "isotope": "69Ga", "quadrupole_coupling_size_MHz": 28.4, "highest_NQR_line_MHz": 14.2}, "Ga2": {"Vzz_1e21_V_per_m2": -2.64, "asymmetry": 0.04, "Vzz_axis": "along c (towards a neighbouring Pt)", "isotope": "69Ga", "quadrupole_coupling_size_MHz": 10.9, "highest_NQR_line_MHz": 5.47}, "P": {"Vzz_1e21_V_per_m2": -2.52, "asymmetry": 0.0}}}, "structure": {"cell": {"a": 4.383, "c": 9.968}, "sites": [["La", "2g", 0, 0.5, 0.2577], ["Pt", "1a", 0, 0, 0], ["Pt", "1b", 0.5, 0.5, 0], ["Pt", "2g", 0, 0.5, 0.6167], ["Ga", "1c", 0.5, 0.5, 0.5], ["Ga", "2g", 0, 0.5, 0.8703], ["P", "1d", 0, 0, 0.5]], "relaxed_in": "r²SCAN", "starting_structure": "a calculated one from the Alexandria database"}, "ground_state": {"method": "r²SCAN", "program": "dft", "energy_above_hull_meV_per_atom": 63, "magnetic_order": "none"}, "notes_on_the_results": {"notes": ["In 10²¹ V/m², Vzz comes out as +6.42 (asymmetry 0.00) at Pt1, +7.48 (asymmetry 0.00) at Pt2 and −7.52 (asymmetry 0.12) at Pt3. That isn't given as a value, since it's what is left of large parts that cancel, on which our codes have disagreed.", "By Löwdin's projections, Ga1's p orbital along the axis of Vzz holds 0.88 electrons, and the two across it 0.68 each on average; Ga2's p orbital along the axis of Vzz holds 0.83 electrons, and the two across it 0.78 each on average. These counts move charge from anions to cations, so they compare only between sites with like neighbours, and to about 0.03 electron. In our tests such counts followed large changes of a gradient, but not always those of about 10%.", "At La and P, a coarser mesh of k-points may change the gradient by up to a quarter, or by 0.04 × 10²¹ V/m² where it is small."]}, "run_times": {"this_property": ["r²SCAN single point with electric field gradients (10 atoms, 2,028 k-points): 27 s on 16 vCPUs (AMD EPYC).", "r²SCAN single point with electric field gradients (10 atoms, 968 k-points): 42 s on 4 vCPUs (AMD EPYC).", "r²SCAN single point (10 atoms, 486 k-points): 35 s on 4 vCPUs (AMD EPYC).", "Together these used 12 vCPU-minutes."]}}